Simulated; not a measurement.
{"series": "Lone atoms going under TaSi₂(10-12)", "what_changes": "the guest", "about": "These values are gathered from the members' own records, and the series may have further members that aren't given here. A pair of members is compared in the methods that have both. The methods disagree on it if two put it in opposite orders, each by more than any stated margin, and it's otherwise too close to tell if one is within that margin. Signs are counted likewise. A percentage is null where the mean size is within the margin. Agreement between methods doesn't show that they're right.", "quantities": [{"quantity": "the shallow state's energy over that on the face, in eV", "methods_and_checks": ["Plane-wave PAW DFT in VASP 6.6.1, with its usual datasets at 450 eV. rev-vdW-DF2 made the structures, from the proposals of the learned potential PET-MAD. RPBE, BEEF-vdW and r²SCAN+rVV10 are single points on those, with all lengths scaled to each one's own lattice. The face is an ideal one, in a small cell with no other defect, and energies are electronic unless they say otherwise. The shallow zone is the first 2 to 3 Å under the face, and the deep one the next as many. The values are for one atom going under, while any others stay on the face. Our check against measurements, mostly quoted ones, had only lone atoms in pure metals, with no halogen and only two on a lattice site. It added the interstitials' zero-point energies. For the deepest H's energy against the enthalpy of solution in the bulk, in 14 cases (H), rev-vdW-DF2 was off by a mean 0.11 eV (24% of their mean size), and by 21% in the changes between them, which met our mark. The first figure is 42% in RPBE, 52% in BEEF-vdW and 23% in r²SCAN+rVV10. For the face's state against the deepest, beside the enthalpy of segregation, in 15 cases (C, S, Si and H), rev-vdW-DF2 was off by a mean 0.29 eV (23% of their mean size), and by 56% in the changes between them, which missed our mark. The first figure is 25% in RPBE, 25% in BEEF-vdW and 30% in r²SCAN+rVV10. Those on a lattice site were off by 0.70 eV (50%) and 0.75 eV (79%), against measurements that we had marked beforehand as weak. For the barriers against measured ones, most of which are of diffusion in the bulk and were set beside the inner hop's, in 15 cases (C, H, N and O), rev-vdW-DF2 was off by a mean 0.24 eV (18% of their mean size), and by 34% in the changes between them, which missed our mark. The first figure is 17% in RPBE, 19% in BEEF-vdW and 19% in r²SCAN+rVV10."], "members": [{"member": "H", "rev-vdW-DF2": 0.89, "RPBE": 0.9, "BEEF-vdW": 0.92, "r²SCAN+rVV10": 0.95}, {"member": "B", "rev-vdW-DF2": 0.34, "RPBE": 0.32, "BEEF-vdW": 0.31, "r²SCAN+rVV10": 0.33}, {"member": "C", "rev-vdW-DF2": 0.43, "RPBE": 0.48, "BEEF-vdW": 0.46, "r²SCAN+rVV10": 0.46}, {"member": "N", "rev-vdW-DF2": 1.68, "RPBE": 1.79, "BEEF-vdW": 1.79, "r²SCAN+rVV10": 1.79}, {"member": "O", "note": "The top before the shallow state may be too high, as another route couldn't be settled in DFT. Its proposed saddle didn't converge.", "rev-vdW-DF2": 2.34, "RPBE": 2.5, "BEEF-vdW": 2.54, "r²SCAN+rVV10": 2.57}, {"member": "F", "note": "The shallow state has one of the film's atoms 1.2 Å off its site, so its energy includes that rearrangement. The deep state has one of the film's atoms 1.2 Å off its site, so its energy includes that rearrangement.", "rev-vdW-DF2": 3.06, "RPBE": 3.43, "BEEF-vdW": 3.36, "r²SCAN+rVV10": 3.24}, {"member": "P", "note": "The shallow state has one of the film's atoms 1.4 Å off its site, so its energy includes that rearrangement. The shallow state isn't the lowest that was found. A structure with one of the film's atoms moved by over 1.5 Å lies 2.95 eV lower, in rev-vdW-DF2 on the structures' mesh, and such structures weren't sought for themselves. The deep state isn't the lowest that was found. A structure with one of the film's atoms moved by over 1.5 Å lies 4.07 eV lower, in rev-vdW-DF2 on the structures' mesh, and such structures weren't sought for themselves. The top before the shallow state is mainly a motion of other atoms than the one that goes in, so its prefactors are rough. The top before the deep state isn't on PET-MAD's lowest route, which gave none in DFT, so it may be too high. Its highest saddle lay under one of the two states. The top before the deep state is mainly a motion of other atoms than the one that goes in, so its prefactors are rough.", "rev-vdW-DF2": 3.94, "RPBE": 4.01, "BEEF-vdW": 4.15, "r²SCAN+rVV10": 4.28}, {"member": "S", "note": "The shallow state has one of the film's atoms 1.2 Å off its site, so its energy includes that rearrangement. The shallow state isn't the lowest that was found. A structure with one of the film's atoms moved by over 1.5 Å lies 2.71 eV lower, in rev-vdW-DF2 on the structures' mesh, and such structures weren't sought for themselves. The deep state has one of the film's atoms 1.2 Å off its site, so its energy includes that rearrangement. The deep state isn't the lowest that was found. A structure with one of the film's atoms moved by over 1.5 Å lies 3.77 eV lower, in rev-vdW-DF2 on the structures' mesh, and such structures weren't sought for themselves. The top before the shallow state may be too high, as another route couldn't be settled in DFT. Its proposed saddle didn't converge.", "rev-vdW-DF2": 5.35, "RPBE": 5.44, "BEEF-vdW": 5.64, "r²SCAN+rVV10": 5.78}, {"member": "Cl", "note": "The state on the face has one of the film's atoms 1.4 Å off its site, so its energy includes that rearrangement. The shallow state has one of the film's atoms 1.5 Å off its site, so its energy includes that rearrangement. The shallow state isn't the lowest that was found. A structure with one of the film's atoms moved by over 1.5 Å lies 2.41 eV lower, in rev-vdW-DF2 on the structures' mesh, and such structures weren't sought for themselves. The deep state isn't the lowest that was found. A structure with one of the film's atoms moved by over 1.5 Å lies 3.90 eV lower, in rev-vdW-DF2 on the structures' mesh, and such structures weren't sought for themselves. The top before the deep state is mainly a motion of other atoms than the one that goes in, so its prefactors are rough.", "rev-vdW-DF2": 6.66, "RPBE": 6.69, "BEEF-vdW": 6.98, "r²SCAN+rVV10": 7.05}], "agreement": {"margin": 0.05, "all methods": {"on_each_member's_sign": {"agree": 9, "disagree": 0}, "on_each_pair's_order": {"agree": 36, "disagree": 0}}, "RPBE against rev-vdW-DF2": {"on_each_member's_sign": {"agree": 9, "disagree": 0}, "on_each_pair's_order": {"agree": 36, "disagree": 0}, "mean_difference": 0.0967, "mean_absolute_difference_as_percent_of_the_mean_size": 3.7, "mean_absolute_difference_in_changes_between_members_as_percent_of_their_mean_size": 4.7}, "BEEF-vdW against rev-vdW-DF2": {"on_each_member's_sign": {"agree": 9, "disagree": 0}, "on_each_pair's_order": {"agree": 36, "disagree": 0}, "mean_difference": 0.162, "mean_absolute_difference_as_percent_of_the_mean_size": 6.2, "mean_absolute_difference_in_changes_between_members_as_percent_of_their_mean_size": 6.0}, "r²SCAN+rVV10 against rev-vdW-DF2": {"on_each_member's_sign": {"agree": 9, "disagree": 0}, "on_each_pair's_order": {"agree": 36, "disagree": 0}, "mean_difference": 0.196, "mean_absolute_difference_as_percent_of_the_mean_size": 7.2, "mean_absolute_difference_in_changes_between_members_as_percent_of_their_mean_size": 7.4}}}, {"quantity": "the deep state's energy over that on the face, in eV", "methods_and_checks": ["Plane-wave PAW DFT in VASP 6.6.1, with its usual datasets at 450 eV. rev-vdW-DF2 made the structures, from the proposals of the learned potential PET-MAD. RPBE, BEEF-vdW and r²SCAN+rVV10 are single points on those, with all lengths scaled to each one's own lattice. The face is an ideal one, in a small cell with no other defect, and energies are electronic unless they say otherwise. The shallow zone is the first 2 to 3 Å under the face, and the deep one the next as many. The values are for one atom going under, while any others stay on the face. Our check against measurements, mostly quoted ones, had only lone atoms in pure metals, with no halogen and only two on a lattice site. It added the interstitials' zero-point energies. For the deepest H's energy against the enthalpy of solution in the bulk, in 14 cases (H), rev-vdW-DF2 was off by a mean 0.11 eV (24% of their mean size), and by 21% in the changes between them, which met our mark. The first figure is 42% in RPBE, 52% in BEEF-vdW and 23% in r²SCAN+rVV10. For the face's state against the deepest, beside the enthalpy of segregation, in 15 cases (C, S, Si and H), rev-vdW-DF2 was off by a mean 0.29 eV (23% of their mean size), and by 56% in the changes between them, which missed our mark. The first figure is 25% in RPBE, 25% in BEEF-vdW and 30% in r²SCAN+rVV10. Those on a lattice site were off by 0.70 eV (50%) and 0.75 eV (79%), against measurements that we had marked beforehand as weak. For the barriers against measured ones, most of which are of diffusion in the bulk and were set beside the inner hop's, in 15 cases (C, H, N and O), rev-vdW-DF2 was off by a mean 0.24 eV (18% of their mean size), and by 34% in the changes between them, which missed our mark. The first figure is 17% in RPBE, 19% in BEEF-vdW and 19% in r²SCAN+rVV10."], "members": [{"member": "H", "rev-vdW-DF2": 0.98, "RPBE": 1.01, "BEEF-vdW": 1.08, "r²SCAN+rVV10": 1.08}, {"member": "B", "rev-vdW-DF2": 0.68, "RPBE": 0.69, "BEEF-vdW": 0.69, "r²SCAN+rVV10": 0.67}, {"member": "C", "rev-vdW-DF2": 2.18, "RPBE": 2.27, "BEEF-vdW": 2.34, "r²SCAN+rVV10": 2.39}, {"member": "N", "rev-vdW-DF2": 2.61, "RPBE": 2.73, "BEEF-vdW": 2.75, "r²SCAN+rVV10": 2.72}, {"member": "O", "note": "The top before the shallow state may be too high, as another route couldn't be settled in DFT. Its proposed saddle didn't converge.", "rev-vdW-DF2": 3.06, "RPBE": 3.2, "BEEF-vdW": 3.25, "r²SCAN+rVV10": 3.3}, {"member": "F", "note": "The shallow state has one of the film's atoms 1.2 Å off its site, so its energy includes that rearrangement. The deep state has one of the film's atoms 1.2 Å off its site, so its energy includes that rearrangement.", "rev-vdW-DF2": 3.64, "RPBE": 3.93, "BEEF-vdW": 3.9, "r²SCAN+rVV10": 3.76}, {"member": "P", "note": "The shallow state has one of the film's atoms 1.4 Å off its site, so its energy includes that rearrangement. The shallow state isn't the lowest that was found. A structure with one of the film's atoms moved by over 1.5 Å lies 2.95 eV lower, in rev-vdW-DF2 on the structures' mesh, and such structures weren't sought for themselves. The deep state isn't the lowest that was found. A structure with one of the film's atoms moved by over 1.5 Å lies 4.07 eV lower, in rev-vdW-DF2 on the structures' mesh, and such structures weren't sought for themselves. The top before the shallow state is mainly a motion of other atoms than the one that goes in, so its prefactors are rough. The top before the deep state isn't on PET-MAD's lowest route, which gave none in DFT, so it may be too high. Its highest saddle lay under one of the two states. The top before the deep state is mainly a motion of other atoms than the one that goes in, so its prefactors are rough.", "rev-vdW-DF2": 5.06, "RPBE": 5.11, "BEEF-vdW": 5.18, "r²SCAN+rVV10": 5.39}, {"member": "S", "note": "The shallow state has one of the film's atoms 1.2 Å off its site, so its energy includes that rearrangement. The shallow state isn't the lowest that was found. A structure with one of the film's atoms moved by over 1.5 Å lies 2.71 eV lower, in rev-vdW-DF2 on the structures' mesh, and such structures weren't sought for themselves. The deep state has one of the film's atoms 1.2 Å off its site, so its energy includes that rearrangement. The deep state isn't the lowest that was found. A structure with one of the film's atoms moved by over 1.5 Å lies 3.77 eV lower, in rev-vdW-DF2 on the structures' mesh, and such structures weren't sought for themselves. The top before the shallow state may be too high, as another route couldn't be settled in DFT. Its proposed saddle didn't converge.", "rev-vdW-DF2": 6.42, "RPBE": 6.44, "BEEF-vdW": 6.64, "r²SCAN+rVV10": 6.84}, {"member": "Cl", "note": "The state on the face has one of the film's atoms 1.4 Å off its site, so its energy includes that rearrangement. The shallow state has one of the film's atoms 1.5 Å off its site, so its energy includes that rearrangement. The shallow state isn't the lowest that was found. A structure with one of the film's atoms moved by over 1.5 Å lies 2.41 eV lower, in rev-vdW-DF2 on the structures' mesh, and such structures weren't sought for themselves. The deep state isn't the lowest that was found. A structure with one of the film's atoms moved by over 1.5 Å lies 3.90 eV lower, in rev-vdW-DF2 on the structures' mesh, and such structures weren't sought for themselves. The top before the deep state is mainly a motion of other atoms than the one that goes in, so its prefactors are rough.", "rev-vdW-DF2": 8.07, "RPBE": 8.19, "BEEF-vdW": 8.41, "r²SCAN+rVV10": 8.61}], "agreement": {"margin": 0.05, "all methods": {"on_each_member's_sign": {"agree": 9, "disagree": 0}, "on_each_pair's_order": {"agree": 36, "disagree": 0}}, "RPBE against rev-vdW-DF2": {"on_each_member's_sign": {"agree": 9, "disagree": 0}, "on_each_pair's_order": {"agree": 36, "disagree": 0}, "mean_difference": 0.0967, "mean_absolute_difference_as_percent_of_the_mean_size": 2.7, "mean_absolute_difference_in_changes_between_members_as_percent_of_their_mean_size": 3.3}, "BEEF-vdW against rev-vdW-DF2": {"on_each_member's_sign": {"agree": 9, "disagree": 0}, "on_each_pair's_order": {"agree": 36, "disagree": 0}, "mean_difference": 0.171, "mean_absolute_difference_as_percent_of_the_mean_size": 4.7, "mean_absolute_difference_in_changes_between_members_as_percent_of_their_mean_size": 3.9}, "r²SCAN+rVV10 against rev-vdW-DF2": {"on_each_member's_sign": {"agree": 9, "disagree": 0}, "on_each_pair's_order": {"agree": 36, "disagree": 0}, "mean_difference": 0.229, "mean_absolute_difference_as_percent_of_the_mean_size": 6.4, "mean_absolute_difference_in_changes_between_members_as_percent_of_their_mean_size": 7.1}}}, {"quantity": "the barrier from the face to the shallow state, in eV", "methods_and_checks": ["Plane-wave PAW DFT in VASP 6.6.1, with its usual datasets at 450 eV. rev-vdW-DF2 made the structures, from the proposals of the learned potential PET-MAD. RPBE, BEEF-vdW and r²SCAN+rVV10 are single points on those, with all lengths scaled to each one's own lattice. The face is an ideal one, in a small cell with no other defect, and energies are electronic unless they say otherwise. The shallow zone is the first 2 to 3 Å under the face, and the deep one the next as many. The values are for one atom going under, while any others stay on the face. Our check against measurements, mostly quoted ones, had only lone atoms in pure metals, with no halogen and only two on a lattice site. It added the interstitials' zero-point energies. For the deepest H's energy against the enthalpy of solution in the bulk, in 14 cases (H), rev-vdW-DF2 was off by a mean 0.11 eV (24% of their mean size), and by 21% in the changes between them, which met our mark. The first figure is 42% in RPBE, 52% in BEEF-vdW and 23% in r²SCAN+rVV10. For the face's state against the deepest, beside the enthalpy of segregation, in 15 cases (C, S, Si and H), rev-vdW-DF2 was off by a mean 0.29 eV (23% of their mean size), and by 56% in the changes between them, which missed our mark. The first figure is 25% in RPBE, 25% in BEEF-vdW and 30% in r²SCAN+rVV10. Those on a lattice site were off by 0.70 eV (50%) and 0.75 eV (79%), against measurements that we had marked beforehand as weak. For the barriers against measured ones, most of which are of diffusion in the bulk and were set beside the inner hop's, in 15 cases (C, H, N and O), rev-vdW-DF2 was off by a mean 0.24 eV (18% of their mean size), and by 34% in the changes between them, which missed our mark. The first figure is 17% in RPBE, 19% in BEEF-vdW and 19% in r²SCAN+rVV10."], "members": [{"member": "H", "rev-vdW-DF2": 1.03, "RPBE": 1.03, "BEEF-vdW": 1.05, "r²SCAN+rVV10": 1.09}, {"member": "B", "rev-vdW-DF2": 1.32, "RPBE": 1.28, "BEEF-vdW": 1.31, "r²SCAN+rVV10": 1.37}, {"member": "C", "rev-vdW-DF2": 1.03, "RPBE": 1.0, "BEEF-vdW": 1.0, "r²SCAN+rVV10": 1.05}, {"member": "N", "rev-vdW-DF2": 2.2, "RPBE": 2.23, "BEEF-vdW": 2.24, "r²SCAN+rVV10": 2.36}, {"member": "O", "note": "The top before the shallow state may be too high, as another route couldn't be settled in DFT. Its proposed saddle didn't converge.", "rev-vdW-DF2": 3.13, "RPBE": 3.24, "BEEF-vdW": 3.31, "r²SCAN+rVV10": 3.35}, {"member": "F", "note": "The shallow state has one of the film's atoms 1.2 Å off its site, so its energy includes that rearrangement. The deep state has one of the film's atoms 1.2 Å off its site, so its energy includes that rearrangement.", "rev-vdW-DF2": 3.29, "RPBE": 3.59, "BEEF-vdW": 3.54, "r²SCAN+rVV10": 3.44}, {"member": "P", "note": "The shallow state has one of the film's atoms 1.4 Å off its site, so its energy includes that rearrangement. The shallow state isn't the lowest that was found. A structure with one of the film's atoms moved by over 1.5 Å lies 2.95 eV lower, in rev-vdW-DF2 on the structures' mesh, and such structures weren't sought for themselves. The deep state isn't the lowest that was found. A structure with one of the film's atoms moved by over 1.5 Å lies 4.07 eV lower, in rev-vdW-DF2 on the structures' mesh, and such structures weren't sought for themselves. The top before the shallow state is mainly a motion of other atoms than the one that goes in, so its prefactors are rough. The top before the deep state isn't on PET-MAD's lowest route, which gave none in DFT, so it may be too high. Its highest saddle lay under one of the two states. The top before the deep state is mainly a motion of other atoms than the one that goes in, so its prefactors are rough.", "rev-vdW-DF2": 4.28, "RPBE": 4.36, "BEEF-vdW": 4.44, "r²SCAN+rVV10": 4.63}, {"member": "S", "note": "The shallow state has one of the film's atoms 1.2 Å off its site, so its energy includes that rearrangement. The shallow state isn't the lowest that was found. A structure with one of the film's atoms moved by over 1.5 Å lies 2.71 eV lower, in rev-vdW-DF2 on the structures' mesh, and such structures weren't sought for themselves. The deep state has one of the film's atoms 1.2 Å off its site, so its energy includes that rearrangement. The deep state isn't the lowest that was found. A structure with one of the film's atoms moved by over 1.5 Å lies 3.77 eV lower, in rev-vdW-DF2 on the structures' mesh, and such structures weren't sought for themselves. The top before the shallow state may be too high, as another route couldn't be settled in DFT. Its proposed saddle didn't converge.", "rev-vdW-DF2": 5.87, "RPBE": 6.0, "BEEF-vdW": 6.14, "r²SCAN+rVV10": 6.43}, {"member": "Cl", "note": "The state on the face has one of the film's atoms 1.4 Å off its site, so its energy includes that rearrangement. The shallow state has one of the film's atoms 1.5 Å off its site, so its energy includes that rearrangement. The shallow state isn't the lowest that was found. A structure with one of the film's atoms moved by over 1.5 Å lies 2.41 eV lower, in rev-vdW-DF2 on the structures' mesh, and such structures weren't sought for themselves. The deep state isn't the lowest that was found. A structure with one of the film's atoms moved by over 1.5 Å lies 3.90 eV lower, in rev-vdW-DF2 on the structures' mesh, and such structures weren't sought for themselves. The top before the deep state is mainly a motion of other atoms than the one that goes in, so its prefactors are rough.", "rev-vdW-DF2": 6.8, "RPBE": 6.85, "BEEF-vdW": 7.07, "r²SCAN+rVV10": 7.3}], "agreement": {"margin": 0.05, "all methods": {"on_each_member's_sign": {"agree": 9, "disagree": 0}, "on_each_pair's_order": {"agree": 35, "disagree": 0, "too_close_to_tell": 1}}, "RPBE against rev-vdW-DF2": {"on_each_member's_sign": {"agree": 9, "disagree": 0}, "on_each_pair's_order": {"agree": 35, "disagree": 0, "too_close_to_tell": 1}, "mean_difference": 0.07, "mean_absolute_difference_as_percent_of_the_mean_size": 2.7, "mean_absolute_difference_in_changes_between_members_as_percent_of_their_mean_size": 4.7}, "BEEF-vdW against rev-vdW-DF2": {"on_each_member's_sign": {"agree": 9, "disagree": 0}, "on_each_pair's_order": {"agree": 35, "disagree": 0, "too_close_to_tell": 1}, "mean_difference": 0.128, "mean_absolute_difference_as_percent_of_the_mean_size": 4.2, "mean_absolute_difference_in_changes_between_members_as_percent_of_their_mean_size": 5.9}, "r²SCAN+rVV10 against rev-vdW-DF2": {"on_each_member's_sign": {"agree": 9, "disagree": 0}, "on_each_pair's_order": {"agree": 35, "disagree": 0, "too_close_to_tell": 1}, "mean_difference": 0.23, "mean_absolute_difference_as_percent_of_the_mean_size": 7.2, "mean_absolute_difference_in_changes_between_members_as_percent_of_their_mean_size": 9.3}}}, {"quantity": "the barrier from the shallow state to the deep state, in eV", "methods_and_checks": ["Plane-wave PAW DFT in VASP 6.6.1, with its usual datasets at 450 eV. rev-vdW-DF2 made the structures, from the proposals of the learned potential PET-MAD. RPBE, BEEF-vdW and r²SCAN+rVV10 are single points on those, with all lengths scaled to each one's own lattice. The face is an ideal one, in a small cell with no other defect, and energies are electronic unless they say otherwise. The shallow zone is the first 2 to 3 Å under the face, and the deep one the next as many. The values are for one atom going under, while any others stay on the face. Our check against measurements, mostly quoted ones, had only lone atoms in pure metals, with no halogen and only two on a lattice site. It added the interstitials' zero-point energies. For the deepest H's energy against the enthalpy of solution in the bulk, in 14 cases (H), rev-vdW-DF2 was off by a mean 0.11 eV (24% of their mean size), and by 21% in the changes between them, which met our mark. The first figure is 42% in RPBE, 52% in BEEF-vdW and 23% in r²SCAN+rVV10. For the face's state against the deepest, beside the enthalpy of segregation, in 15 cases (C, S, Si and H), rev-vdW-DF2 was off by a mean 0.29 eV (23% of their mean size), and by 56% in the changes between them, which missed our mark. The first figure is 25% in RPBE, 25% in BEEF-vdW and 30% in r²SCAN+rVV10. Those on a lattice site were off by 0.70 eV (50%) and 0.75 eV (79%), against measurements that we had marked beforehand as weak. For the barriers against measured ones, most of which are of diffusion in the bulk and were set beside the inner hop's, in 15 cases (C, H, N and O), rev-vdW-DF2 was off by a mean 0.24 eV (18% of their mean size), and by 34% in the changes between them, which missed our mark. The first figure is 17% in RPBE, 19% in BEEF-vdW and 19% in r²SCAN+rVV10."], "members": [{"member": "N", "rev-vdW-DF2": 1.36, "RPBE": 1.29, "BEEF-vdW": 1.4, "r²SCAN+rVV10": 1.47}, {"member": "O", "note": "The top before the shallow state may be too high, as another route couldn't be settled in DFT. Its proposed saddle didn't converge.", "rev-vdW-DF2": 0.79, "RPBE": 0.76, "BEEF-vdW": 0.8, "r²SCAN+rVV10": 0.8}, {"member": "F", "note": "The shallow state has one of the film's atoms 1.2 Å off its site, so its energy includes that rearrangement. The deep state has one of the film's atoms 1.2 Å off its site, so its energy includes that rearrangement.", "rev-vdW-DF2": 1.19, "RPBE": 1.15, "BEEF-vdW": 1.23, "r²SCAN+rVV10": 1.28}], "agreement": {"margin": 0.05, "all methods": {"on_each_member's_sign": {"agree": 3, "disagree": 0}, "on_each_pair's_order": {"agree": 3, "disagree": 0}}, "RPBE against rev-vdW-DF2": {"on_each_member's_sign": {"agree": 3, "disagree": 0}, "on_each_pair's_order": {"agree": 3, "disagree": 0}, "mean_difference": -0.0467, "mean_absolute_difference_as_percent_of_the_mean_size": 4.2, "mean_absolute_difference_in_changes_between_members_as_percent_of_their_mean_size": 7.0}, "BEEF-vdW against rev-vdW-DF2": {"on_each_member's_sign": {"agree": 3, "disagree": 0}, "on_each_pair's_order": {"agree": 3, "disagree": 0}, "mean_difference": 0.03, "mean_absolute_difference_as_percent_of_the_mean_size": 2.7, "mean_absolute_difference_in_changes_between_members_as_percent_of_their_mean_size": 5.3}, "r²SCAN+rVV10 against rev-vdW-DF2": {"on_each_member's_sign": {"agree": 3, "disagree": 0}, "on_each_pair's_order": {"agree": 3, "disagree": 0}, "mean_difference": 0.07, "mean_absolute_difference_as_percent_of_the_mean_size": 6.3, "mean_absolute_difference_in_changes_between_members_as_percent_of_their_mean_size": 17.5}}}]}